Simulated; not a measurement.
{"formula": "YZr2Ir3", "space_group": "P4/mmm", "property": "orbital make-up of the electronic states", "method": {"name": "r²SCAN, with Löwdin's projections of the states", "program": "our DFT code", "known_error": "In our tests on 61 crystals, our DFT code and VASP agreed within 0.05 eV on a centre and 1 point on a share nine times in ten, but another choice of orbitals often changes a share by 10 to 60% of itself, and typically moves a centre by 0.1 eV, or by 0.3 for an early metal's d and 0.7 for a metal's p."}, "notes": ["Our DFT code projects the states on free atoms' orbitals, made orthogonal by Löwdin's method, and our own script averages over energy, so counts and shares are approximate.", "A shell's centre is the mean energy of the middle 80% of its filled states, over all its element's atoms, and its marks are the means around their 10% and 90% points. Its count includes its share of the bonds, so a formally empty shell has one too.", "Energies are from the Fermi level, and states are counted down to −12 eV, or −17 for Y 4d and Zr 4d. A shell may have gaps between its marks, so its centre is a mean and needn't be a level. Weight in a distant band can pull a mark far out, and the centre too.", "Densities of states are of both spins, and are converged to about 5%, except beside narrow peaks and in dips. Those at the Fermi level are averaged over about 0.1 eV, so beside a steep edge they take in its tail.", "The rest of the states lies in shells that aren't named, such as most elements' outer s, or in no orbital, as between the atoms. Most metals' empty p shells aren't projected on, so their neighbours' counts and shares take in part of that weight.", "The d shell of Y is wide enough to take in part of the neighbours' states, so its weight in the filled states and at the Fermi level can be too high.", "These states are calculated without spin–orbit coupling, which would split Ir 5d."], "caution": "The crystal's structure or ground state is in some doubt; see the notes after the results.", "values": {"filled_shells": {"Y 4d": {"electrons_per_atom": 2.1, "centre_eV": -2.78, "lower_mark_eV": -5.0, "upper_mark_eV": -0.6}, "Zr 4d": {"electrons_per_atom": 2.9, "centre_eV": -3.62, "lower_mark_eV": -5.5, "upper_mark_eV": -1.0}, "Ir 5d": {"electrons_per_atom": 8.0, "centre_eV": -3.25, "lower_mark_eV": -4.8, "upper_mark_eV": -1.6}}, "states_at_the_fermi_level_per_eV_per_atom": 0.75, "mean_states_per_eV_per_atom_in_ranges_from_the_fermi_level": {"−1.5 to 0 eV": 0.41, "−0.3 to 0 eV": 0.63, "0 to 0.3 eV": 0.78, "0 to 1.5 eV": 0.94}, "shares_at_the_fermi_level_percent": {"Ir 5d": 42, "Zr 4d": 28, "Y 4d": 14, "the rest": 16}, "states_at_the_fermi_level_per_eV_per_atom_of_its_element": {"Y 4d": 0.63, "Zr 4d": 0.64, "Ir 5d": 0.63}}, "structure": {"cell": {"a": 3.252, "c": 10.603}, "sites": [["Y", "1a", 0, 0, 0], ["Zr", "2g", 0, 0, 0.3383], ["Ir", "1d", 0.5, 0.5, 0.5], ["Ir", "2h", 0.5, 0.5, 0.1936]], "relaxed_in": "r²SCAN", "starting_structure": "a calculated one from the Alexandria database"}, "ground_state": {"method": "r²SCAN", "program": "our DFT code", "energy_above_hull_meV_per_atom": 58, "magnetic_order": "antiferromagnetic", "kind_of_order_is_decided_in_this_method": false}, "notes_on_the_results": {"notes": ["Within 1.5 eV of the Fermi level the density of states, per eV and atom and averaged over about 0.1 eV, is highest (1.09) at +0.90 eV. Within 1.5 eV of the Fermi level it is lowest (0.23) at −1.00 eV.", "The remaining notes are on the crystal's structure and ground state.", "The magnetic order is undecided, since the lowest states are too close to rank with confidence. Only some starts reach its moments, and DFT often gives such a metal moments that the real one lacks, so this one's may not be real.", "The moments vanish in a run with spin–orbit coupling, so the magnetic order that is given may exist only without it."]}, "run_times": {"this_property": ["Our DFT code, r²SCAN single point with density of states, 3 runs (6 atoms, 2,800-point k-mesh for the density of states, spin-polarised): from 47 s (484 k-points) to 61 s (1,280 k-points) on 16 vCPUs (AMD EPYC), summing to 2.6 min."]}}